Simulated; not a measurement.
{"series": "The residual resistivity of amorphous Ti–Al–O with about 25 at.% O", "what_changes": "the share of Al, in place of Ti", "about": "These values are gathered from the members' own records, and the series may have further members that aren't given here. A pair of members is compared in the methods that have both. The methods disagree on it if two put it in opposite orders, each by more than any stated margin, and it's otherwise too close to tell if one is within that margin. Signs are counted likewise. A percentage is null where the mean size is within the margin. Agreement between methods doesn't show that they're right.", "quantities": [{"quantity": "the residual resistivity, in µΩ·cm", "methods_and_checks": ["The Kubo–Greenwood formula on plane-wave DFT in VASP, with our own extrapolation from an added scattering rate η to none, in three glasses of about 140 atoms that a learned potential quenched, with their atoms at rest after relaxations by a learned potential and then PBEsol. The cells' scatter leaves a value unsure by several per cent or more, in all the methods alike, so close members' order is unsure. We haven't tested the size of the glass's cell, or the speed of its quench. This method missed its lab check on glasses. r²SCAN (or PBEsol, for one with moments) was off by a factor of 1.5 on average, where our limit for passing is 1.35, against the measured resistivities of 14 amorphous alloys of transition metals with Si, Al or N. It was too low for 12 of them, and sevenfold too low for the richest in Si. It also put two of Ti with Si in the wrong order, among three pairs that differ only in composition. All were of two elements, only one had N, and none had Cu, Ru, Rh, Ir, B, C, O or two transition metals."], "members": [{"member": "15.0 at.% Al", "r²SCAN": 240.0, "PBEsol": 223.0, "LDA": 220.0}, {"member": "30.0 at.% Al", "r²SCAN": 247.0, "PBEsol": 232.0, "LDA": 230.0}], "agreement": {"margin": 10.0, "all methods": {"on_each_member's_sign": {"agree": 2, "disagree": 0}, "on_each_pair's_order": {"agree": 0, "disagree": 0, "too_close_to_tell": 1}}, "PBEsol against r²SCAN": {"on_each_member's_sign": {"agree": 2, "disagree": 0}, "on_each_pair's_order": {"agree": 0, "disagree": 0, "too_close_to_tell": 1}, "mean_difference": -16.0, "mean_absolute_difference_as_percent_of_the_mean_size": 6.6, "mean_absolute_difference_in_changes_between_members_as_percent_of_their_mean_size": null}, "LDA against r²SCAN": {"on_each_member's_sign": {"agree": 2, "disagree": 0}, "on_each_pair's_order": {"agree": 0, "disagree": 0, "too_close_to_tell": 1}, "mean_difference": -18.5, "mean_absolute_difference_as_percent_of_the_mean_size": 7.6, "mean_absolute_difference_in_changes_between_members_as_percent_of_their_mean_size": null}}}]}